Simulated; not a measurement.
{"formula": "NaTaO3", "space_group": "Pnma", "property": "band gap under pressure", "method": {"name": "r²SCAN, from cells of slightly less and more volume with the shape and atoms relaxed, at 0 K", "program": "dft", "known_error": "In our tests of r²SCAN on nine mostly stiff crystals without moments, the gap's dE/d ln V was on average 1.0 eV from the measured one and its dE/dP 7 meV per GPa, though a soft crystal's error per GPa can be many times that."}, "notes": ["The slopes leave out spin–orbit coupling, which can change them.", "The remaining notes are on the crystal's structure and ground state.", "In a wide-gap oxide of Ti, V, Nb, Ta, Mo or W, the gap in r²SCAN is typically 0 to 15% below the measured edge of absorption, by our tests.", "With spin–orbit coupling a gap in r²SCAN is usually too narrow, so it needn't be nearer the real one than the gap without."], "values": {"gap_slope_with_pressure_meV_per_GPa": 39.0, "gap_slope_with_log_volume_eV": -5.22, "least_direct_gap_slope_with_log_volume_eV": -5.36, "hydrostatic_bulk_modulus_GPa": 134}, "structure": {"cell": {"a": 5.522, "b": 7.77, "c": 5.455}, "sites": [["Na", "4c", 0.0258, 0.25, 0.5047], ["Ta", "4a", 0, 0, 0], ["O", "4c", -0.0139, 0.25, 0.0693], ["O", "8d", 0.2129, 0.5355, 0.2881]], "relaxed_in": "r²SCAN", "starting_structure": "a measured one from the Crystallography Open Database"}, "ground_state": {"method": "r²SCAN", "program": "dft", "energy_above_hull_meV_per_atom": 0, "band_gap_eV": 3.23, "band_gap_with_spin_orbit_eV": 3.12, "magnetic_order": "none"}, "notes_on_the_results": {"notes": ["With 2% less and more volume (steps of 0.02 in ln V), and the shape and atoms relaxed, the pressure changes by +2.80 and −2.55 GPa, which is a bulk modulus of 134 GPa. Each 1% of volume changes a by 0.28%, b by 0.32% and c by 0.40%.", "The r²SCAN gap changes by +101 meV when squeezed and by −107 meV when stretched, so dE/d ln V is −5.22 eV and dE/dP is 39.0 meV per GPa.", "The least direct gap changes by +107 meV when squeezed and by −107 meV when stretched, so its dE/d ln V is −5.36 eV and its dE/dP is 40.1 meV per GPa."]}, "run_times": {"this_property": ["r²SCAN relaxation in a fixed cell, 8 runs (20 atoms, 180 k-points): from 10 s (1 step) to 19 s (3 steps) on 16 vCPUs (AMD EPYC), summing to 2.2 min.", "r²SCAN single point with band energies, 2 runs (20 atoms, 36 k-points): 8 s (bands at 55 k-points) and 9 s (bands at 54 k-points) on 16 vCPUs (AMD EPYC).", "r²SCAN single point with band energies (20 atoms, 36 k-points, bands at 40 k-points): 13 s on 4 vCPUs (AMD EPYC).", "Together these used 40 vCPU-minutes."]}}